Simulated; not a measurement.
{"formula": "La2TiO5", "space_group": "Pnma", "property": "point defect", "of": {"defect": "interstitial Ti"}, "method": {"name": "DD-RSH-CAM supercell at one k-point, with the atoms held where r²SCAN left them after a search in PBEsol, and corrected for its size", "program": "VASP 6.6.1, with our DFT code for the band gap and the permittivities, and pydefect 0.10.1 for the correction", "known_error": "This sort of defect wasn't checked systematically, but donors' levels deeper than 0.1 eV were 0.4 eV from measured ones on average, and anion vacancies' 0.2 eV."}, "notes": ["Charges from +4 to −2 were calculated, in a supercell of 96 atoms whose images lie 11.0 Å apart. There, at one mean-value k-point, away from Γ, VASP relaxed 21 defect structures with PBEsol, and then, with r²SCAN, the best at each charge that the defect held. A relaxation stops, often at its first step in the second functional, once it is predicted to gain under 4 meV more in the first or 8 meV in the second, and that gain is counted. One that runs out of steps may have up to 50 meV left. The size correction (after Kumagai and Oba) uses a static permittivity of 15 to 72 by axis.", "VASP then ran DD-RSH-CAM on six of the defect's structures and on the perfect cell, with the atoms held. Those are the states that were stable in r²SCAN or might become so, with any other spin that lay lowest in PBEsol but that neither of the two could hold, and the hybrid hasn't tested any other charge. The valence-band top is the perfect cell's highest level, moved by r²SCAN's step from its k-point to the true top, and the gap of 6.8 eV is DD-RSH-CAM's by our DFT code. DD-RSH-CAM's share of exact exchange falls from 100% at short range to 24% at long range, which is the inverse of the crystal's electronic permittivity, and is half way between at 0.3 Å. Where a band edge is made of d levels whose shell isn't full, DD-RSH-CAM's gap can be far too wide: by 1 to 3 eV in the monoxides from MnO to NiO (Liu et al., 2020, J. Phys.: Condens. Matter 32, 015502). In our tests it is 0.7 eV too wide in TiO₂, whose shell is empty, and in LiCoO₂, whose cobalt has no moment, it is 6.5 eV where HSE06 gives 4.2.", "Only its likeliest places were calculated, so a lower one may have been missed.", "The remaining notes are on the crystal's structure and ground state.", "In a wide-gap oxide of Ti, V, Nb, Ta, Mo or W, the gap in r²SCAN is typically 0 to 15% below the measured edge of absorption, by our tests."], "caution": "Some of these results are doubtful; see the notes after them.", "values": {"stable_charges": null, "transition_levels": null}, "structure": {"cell": {"a": 11.038, "b": 3.929, "c": 11.431}, "sites": [["La", "4c", 0.096, 0.25, 0.2157], ["La", "4c", 0.1364, 0.25, 0.5608], ["Ti", "4c", 0.1935, 0.25, 0.8722], ["O", "4c", 0.0385, 0.25, 0.8299], ["O", "4c", 0.2264, 0.25, 0.0337], ["O", "4c", 0.2618, 0.25, 0.3758], ["O", "4c", 0.2811, 0.25, 0.7298], ["O", "4c", 0.4915, 0.25, 0.102]], "relaxed_in": "r²SCAN", "starting_structure": "a measured one from the Crystallography Open Database"}, "ground_state": {"method": "r²SCAN", "program": "our DFT code", "energy_above_hull_meV_per_atom": 0, "magnetic_order": "none"}, "notes_on_the_results": {"notes": ["Its levels in DD-RSH-CAM aren't settled, since not every run finished soundly.", "Counting from the valence-band top, the study from r²SCAN's energies, in HSE06's gap of 5.1 eV, has (+4/+3) at 3.01 eV; (+3/+2) at 3.22 eV; (+2/+1) at 3.98 eV; (+1/−1) at 4.36 eV. That puts (+4/+3) 2.12 eV, (+3/+2) 1.90 eV, (+2/+1) 1.14 eV and (+1/−1) 0.77 eV below HSE06's conduction-band bottom. Not all of that study's levels are settled.", "These further numbers aren't settled. By DD-RSH-CAM's own states, at +4, +3, +2, +1 and −1, (+4/+3) lies 3.32 eV below the conduction-band bottom, (+3/+2) lies 2.48 eV below the conduction-band bottom and (+2/−1) lies 1.97 eV below the conduction-band bottom."]}, "run_times": {"this_property": ["Our DFT code, r²SCAN DFPT permittivity and Born charges with their ground state (32 atoms, 20 k-points, further k-points of its own for the field's response): 28 s on 16 vCPUs (AMD EPYC).", "Our DFT code, RPA@r²SCAN dielectric matrix at one q-point with its ground state (32 atoms, 2 k-points, 2,068 empty bands, 150 eV screening cutoff): 1.9 min on 16 vCPUs (AMD EPYC).", "Our DFT code, DD-RSH-CAM single point (32 atoms, 12 k-points): 3.2 min on 16 vCPUs (AMD EPYC).", "Our DFT code, DD-RSH-CAM's screened stand-in single point with band energies (32 atoms, 12 k-points, bands at 2 k-points): 4.1 min on 16 vCPUs (AMD EPYC).", "Our DFT code, r²SCAN single point (32 atoms, 20 k-points): 21 s on 4 vCPUs (AMD EPYC).", "Our DFT code, HSE06 single point with band energies (32 atoms, 12 k-points, bands at 2 k-points): 4.9 min on 16 vCPUs (AMD EPYC).", "Our DFT code, r²SCAN single point with band energies (32 atoms, 48 k-points, bands at 4 k-points): 12 s on 16 vCPUs (AMD EPYC).", "Our DFT code, r²SCAN DFPT Γ-point phonons, permittivity and Born charges with their ground state (32 atoms, 20 k-points, further k-points of its own for the field's response): 1.9 min on 16 vCPUs (AMD EPYC).", "pydefect, finite-size charge corrections, 30 runs: 2 to 5 s each on 4 vCPUs, summing to 1.9 min.", "Its runs, timed or not, include those on the perfect crystal, and the semilocal search for the defect's structures."]}}